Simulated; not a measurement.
{"formula": "Cs2AsTe3", "space_group": "P2_1/c", "property": "spin–orbit splittings at the band edges", "method": {"name": "r²SCAN with spin–orbit coupling", "program": "dft", "known_error": "In our tests on 11 semiconductors with no atom heavier than tellurium, r²SCAN's split-off energies were typically 5% under the measured ones (in Carrier and Wei, arXiv:cond-mat/0403409), while its gaps are usually too narrow, and its spin splittings have had only one test against measurement (Sakano et al., arXiv:1205.3005)."}, "notes": ["The bands, and so the gap, were made self-consistent with spin–orbit coupling, with no atom moved.", "The crystal has an inversion, which with time reversal keeps every level twofold, so no band's spins are split.", "Coordinates of k are in the reciprocal axes of the conventional cell.", "The remaining notes are on the crystal's structure and ground state.", "Without spin–orbit coupling, a narrow gap in r²SCAN+rVV10 of a compound of Sb, Te, Hg or Tl can be too wide as well as too narrow."], "structure": {"cell": {"a": 10.765, "b": 9.447, "c": 11.317, "beta": 118.61}, "sites": [["Cs", "4e", 0.2322, 0.1083, 0.0296], ["Cs", "4e", 0.2464, 0.5909, 0.2031], ["As", "4e", 0.4559, 0.6015, 0.9256], ["Te", "4e", 0.0263, 0.7254, 0.8375], ["Te", "4e", 0.1916, 0.0039, 0.3475], ["Te", "4e", 0.4992, 0.7163, 0.6099]], "relaxed_in": "r²SCAN+rVV10", "starting_structure": "a calculated one from the Materials Project"}, "values": {"r²SCAN_gap_without_the_coupling_eV": 1.04, "r²SCAN_gap_with_the_coupling_eV": 0.99, "valence_top_at": "Γ", "conduction_bottom_at": "zone-boundary point k = (0.5, 0, 0)", "valence_spin_splitting_meV": 0, "valence_spin_splitting_coefficient_α_eV_Å": 0, "conduction_spin_splitting_meV": 0, "conduction_spin_splitting_coefficient_α_eV_Å": 0}, "ground_state": {"method": "r²SCAN+rVV10", "program": "dft", "energy_above_hull_meV_per_atom": 6, "magnetic_order": "none"}, "notes_on_the_results": {"notes": ["Without the coupling, neither edge is a threefold level that lies clear of the other bands, so no split-off energy is given."]}, "run_times": {"this_property": ["r²SCAN single point (24 atoms, 12 k-points): 26 s on 4 vCPUs (AMD EPYC).", "r²SCAN single point (24 atoms, 48 k-points): 24 s on 16 vCPUs (AMD EPYC).", "r²SCAN single point with band energies, 2 runs (24 atoms, 12 k-points): 23 s (bands at 21 k-points) and 35 s (bands at 49 k-points) on 16 vCPUs (AMD EPYC).", "r²SCAN+SOC single point with band energies (24 atoms, 12 k-points, with a search for the band edges over many further k-points): 48 s on 16 vCPUs (AMD EPYC).", "Together these used 36 vCPU-minutes."]}}